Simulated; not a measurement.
{"formula": "Na3Ce2ZrSe6", "space_group": "C2/m", "property": "refractive index and optical absorption", "method": {"name": "r²SCAN+rVV10 by independent particles, moved to HSE06's gap, without excitons, local fields, phonons or spin–orbit coupling", "program": "dft", "known_error": "We have no test on magnets, and in our tests on 54 other crystals with direct gaps over 1.2 eV, it missed the refractive index measured below the gap by 3% on average."}, "notes": ["Spin–orbit coupling, which is left out, splits a partly filled f shell, and may change the gap and this spectrum markedly.", "The onsets share the error of HSE06's gap. We have no test on such magnets, and in our tests on 44 magnetic insulators of 3d metals HSE06 missed the measured gap by 0.7 eV on average.", "The remaining notes are on the crystal's structure and ground state.", "r²SCAN leaves the 4f electron of trivalent Ce at the Fermi level, which can make an insulator a metal. A partly filled 4f shell has several states in r²SCAN, and a calculation can end in one that is up to 0.1 eV per atom above the lowest.", "Beside the open 4f shell of trivalent Ce, Eu or Yb, the gap in r²SCAN+rVV10 usually opens at the 4f levels, and was 4 to 8 times too narrow in our tests on five oxides.", "r²SCAN+rVV10 can choose the wrong magnetic order, or give one to a crystal that really has none."], "caution": "Some of these results are doubtful; see the notes after them.", "structure": {"cell": {"a": 7.276, "b": 12.353, "c": 7.284, "beta": 108.74}, "sites": [["Na", "2a", 0, 0, 0], ["Na", "4g", 0, 0.3318, 0], ["Ce", "4h", 0, 0.1713, 0.5], ["Zr", "2d", 0, 0.5, 0.5], ["Se", "4i", 0.266, 0, 0.7293], ["Se", "8j", 0.24, 0.3435, 0.7397]], "relaxed_in": "r²SCAN+rVV10", "starting_structure": "a calculated one from the Alexandria database"}, "values": {"refractive_index_at_long_wavelengths": 2.75, "electronic_permittivity": 7.54, "refractive_index_at_589_nm": 2.35, "refractive_index_at_589_nm_by_polarisation": {"along b": 2.06, "at 38° from c": 2.43, "at 20° from a": 2.6}, "birefringence_at_long_wavelengths": 0.553, "birefringence_at_589_nm": 0.549, "abbe_number": null, "onset_of_direct_absorption_at_1_per_μm_eV": 0.72, "onset_above_band_gap_eV": 0.16, "onset_of_direct_absorption_at_10_per_μm_eV": 1.31, "direct_absorption_at_589_nm_per_μm": 7.0, "efficiency_of_an_ideal_solar_cell_0.5_μm_thick_by_direct_absorption_percent": 15.1}, "ground_state": {"method": "r²SCAN+rVV10", "program": "dft", "energy_above_hull_meV_per_atom": 38, "magnetic_order": "antiferromagnetic"}, "notes_on_the_results": {"notes": ["Every transition is moved up by 0.43 eV, which makes the least direct gap 0.59 eV, as in HSE06. The band gap in HSE06 is 0.56 eV, and without phonons nothing is absorbed between the two.", "The transition across r²SCAN+rVV10's least direct gap is forbidden or nearly so: its Kane energy 2|p|²/m is under 0.01 eV. The first transition at that point whose mean Kane energy is 1 eV or more lies 2.61 eV higher.", "Some polarisation reaches 1 per μm at 0.64 eV, and at 1.19 eV all of them do, a spread of 0.55 eV. The first polarisation lies at 13° from a and the last at 34° from c, 24° apart. In between, the strongest absorption falls back to 1.3 per μm, at 0.84 eV.", "Up to 8 eV, the mean ε₂, smoothed by 0.1 eV, has 5 peaks, of which the lowest in energy and the most prominent are 4.9 at 1.4 eV, 7.5 at 3.5 eV, 5.6 at 4.7 eV and 8.1 at 6.6 eV.", "Light of 589 nm lies above the direct gap, so the index there is the real part of a complex one, which we haven't tested and which can change fast with the wavelength. The mean index rises by 0.0387 from 656 to 486 nm, for an Abbe number of 34.8, which doesn't count, since the crystal absorbs at or near those wavelengths.", "Sunlight (AM1.5G) offers 64.1 mA/cm² above the band gap of 0.56 eV, of which a film 500 nm thick on a mirror, with no reflection at its front, absorbs 55.6. With only the radiative loss of a perfect absorber with that gap, a film's efficiency would be 15.1%. That is as uncertain as the absorption near the edge.", "The shift exceeds the gap that it corrects, so the strength of the absorption near the edge is uncertain. Where that absorption is strong, the index is uncertain too, even at long wavelengths. In a magnet one shift for all transitions is crude, and those within an ion's own shell, which colour many such crystals, are missing. r²SCAN+rVV10 misplaces the f levels of Ce, so the transitions from or to them are unreliable."]}, "run_times": {"this_property": ["HSE06 single point with band energies, 3 runs (24 atoms, 12 k-points, spin-polarised): from 13 min to 23 min (both of those: bands at 4 k-points) on 32 vCPUs (Intel Xeon), summing to 49 min.", "PBEsol+U single point, 2 runs (24 atoms, 4 k-points, spin-polarised): 39 to 81 s each on 4 vCPUs (Intel Xeon).", "PBEsol+U search for the lowest filling of the orbitals (24 atoms, 4 k-points, spin-polarised, light settings): 2.5 min on 4 vCPUs (Intel Xeon).", "r²SCAN+rVV10 single point with independent-particle optics, 2 runs (24 atoms, 144 k-points, spin-polarised): 5.2 min (1 k-point for the optics, 89 empty bands) and 2.4 h (170 empty bands, k·p interpolation between the k-points) on 16 vCPUs (Intel Xeon).", "Together these used 67 vCPU-hours."]}}